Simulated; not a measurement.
{"material": "monolayer WSSe (S side down) on ZrSiS", "family": "contacts to monolayer semiconductors", "design": {"channel": "S-down-WSSe", "contact": "ZrSiS", "face": null}, "system": "monolayer WSSe (S side down) on ZrSiS", "channel": "WSSe (S side down)", "contact": "ZrSiS", "contact_structure": "ZrSiS type", "contact_face": "(001)", "method": "One unstrained sheet on a slab of the contact, relaxed in r²SCAN+rVV10 by our DFT code, with 0.1 eV of Gaussian smearing, from a structure that the learned potential PET-MAD had chosen and relaxed. The free sheet's HSE06 band edges, with spin–orbit shifts from r²SCAN in VASP, are placed by the electrostatic potential at the sheet's innermost atoms. The values are the cells' weighted mean.", "check_against_measurements": {"summary": "Against published spectra of 18 monolayers on clean conductors (such as those of Bruix et al.), hole barriers were 0.20 eV off (root mean square, and 0.64 at worst), and the change from one channel to another 0.13 eV off, while three monolayer transistors' electron barriers (Xing et al. and Liu et al.) were 0.16 to 0.63 eV under the calculated ones. The change from one contact to another is much less sure: in those spectra it was 0.23 eV off, no better than predicting no change (0.20), and in devices, mostly of thicker flakes that were calculated as one sheet, it was 0.34 eV off against 0.42, a gain that rests on one laboratory's series, with only 5 of 14 large calculated changes measured at half their size or more. One more measured contact gave no result, as its relaxation didn't settle. A later comparison, with one spectrum each of MoSSe, WSSe, PtTe₂, phosphorene, arsenene and PbI₂ (such as that of Sakano et al.), was worse: their hole barriers were 0.38 eV off (0.73 for phosphorene), and a change of channel 0.41 eV, against 0.73 for predicting none. Beyond those, only the dichalcogenides of Mo and W, PtSe₂, InSe and GaSe were compared. The other properties, the metallic compounds and most of the other contacts weren't.", "properties": {"electron barrier": {"bar": "missed, with an error of 0.23 eV in a change of contact in spectra, against 0.20 for predicting no change, though it met the bar in devices and, over all the spectra, for a change of channel", "least_change_taken_as_resolved": "0.45 eV"}, "hole barrier": {"bar": "missed, with an error of 0.23 eV in a change of contact in spectra, against 0.20 for predicting no change, though it met the bar in devices and, over all the spectra, for a change of channel", "least_change_taken_as_resolved": "0.45 eV"}}, "failed": {"a barrier's change between two contacts, against spectra": "an error in a change of 0.23 eV, against a bar of 0.40 and 0.20 for predicting no change, though it beat that against devices"}}, "limits": "This is an ideal, clean and static contact to an undoped sheet, unlike a metal that is evaporated straight onto one. The free sheet's edges are moved rigidly, which leaves out the contact's screening of the gap and the mixing of their states. Barriers read from transistors can be far lower. Only pure Fe, Co and Ni have spin, and no charge density wave is looked for, though a contact's free top layer can relax into one. The sheet can shift one thin slab's work function by up to about 0.3 eV.", "notes": ["its edges are moved with the potential at its middle, so once carriers enter a band that lies on one side, the barriers can be off by about 0.3 eV"], "definitions": "The electron barrier is the sheet's conduction edge less the Fermi level, and the hole barrier the Fermi level less its valence edge. The spacing is between the two facing planes of atoms. The work of separation parts the two without letting either relax.", "free_sheet": {"structure": "Janus 2H", "lattice_A": [3.233, 3.233], "ionisation_energy_eV": 5.964, "electron_affinity_eV": 4.034}, "values": {"electron_barrier_eV": 0.882, "hole_barrier_eV": 1.048, "work_function_of_slab_underside_eV": 4.863, "vacuum_level_change_on_adding_sheet_eV": -0.651, "rigid_work_of_separation_J_per_m2": 0.292, "spacing_between_outer_planes_A": 3.299}, "cells": [{"contact_thickness": "2 layers", "contact_strains": [0.0401, 0.007], "area_A2": 144.83, "weight": 1, "values": {"electron_barrier_eV": 0.882, "hole_barrier_eV": 1.048, "work_function_of_slab_underside_eV": 4.863, "vacuum_level_change_on_adding_sheet_eV": -0.651, "rigid_work_of_separation_J_per_m2": 0.292, "spacing_between_outer_planes_A": 3.299}, "largest_force_eV_per_A": 0.003, "structure_from_learned_potential": {"cell_A": [[-3.233, 11.199, 0.0], [-12.932, 0.0, 0.0], [0.0, 0.0, 34.773]], "symbols": ["W", "S", "Se", "W", "S", "Se", "W", "S", "Se", "W", "S", "Se", "W", "S", "Se", "W", "S", "Se", "W", "S", "Se", "W", "S", "Se", "W", "S", "Se", "W", "S", "Se", "W", "S", "Se", "W", "S", "Se", "W", "S", "Se", "W", "S", "Se", "W", "S", "Se", "W", "S", "Se", "S", "S", "S", "S", "S", "S", "S", "S", "S", "S", "S", "Zr", "Zr", "Zr", "Zr", "Zr", "Zr", "Zr", "Zr", "Zr", "Zr", "Zr", "Si", "Si", "Si", "Si", "Si", "Si", "Si", "Si", "Si", "Si", "Si", "Si", "Si", "Si", "Si", "Si", "Si", "Si", "Si", "Si", "Si", "Si", "Zr", "Zr", "Zr", "Zr", "Zr", "Zr", "Zr", "Zr", "Zr", "Zr", "Zr", "S", "S", "S", "S", "S", "S", "S", "S", "S", "S", "S", "S", "S", "S", "S", "S", "S", "S", "S", "S", "S", "S", "Zr", "Zr", "Zr", "Zr", "Zr", "Zr", "Zr", "Zr", "Zr", "Zr", "Zr", "Si", "Si", "Si", "Si", "Si", "Si", "Si", "Si", "Si", "Si", "Si", "Si", "Si", "Si", "Si", "Si", "Si", "Si", "Si", "Si", "Si", "Si", "Zr", "Zr", "Zr", "Zr", "Zr", "Zr", "Zr", "Zr", "Zr", "Zr", "Zr", "S", "S", "S", "S", "S", "S", "S", "S", "S", "S", "S"], "positions_A": [[-24.122, 9.124, 26.067], [-24.114, 10.994, 24.544], [-24.129, 10.989, 27.766], [-25.738, 11.924, 26.058], [-25.724, 13.794, 24.54], [-25.748, 13.788, 27.759], [-27.354, 14.723, 26.048], [-27.336, 16.593, 24.53], [-27.367, 16.586, 27.75], [-28.971, 17.522, 26.039], [-28.953, 19.391, 24.518], [-28.984, 19.384, 27.742], [-20.891, 9.119, 26.073], [-20.898, 10.978, 24.539], [-20.881, 10.99, 27.765], [-22.506, 11.921, 26.075], [-22.511, 13.781, 24.541], [-22.501, 13.79, 27.771], [-24.121, 14.723, 26.075], [-24.125, 16.586, 24.543], [-24.122, 16.59, 27.773], [-25.738, 17.524, 26.072], [-25.737, 19.39, 24.545], [-25.742, 19.39, 27.771], [-17.66, 9.12, 26.041], [-17.668, 10.987, 24.509], [-17.647, 10.99, 27.733], [-19.277, 11.919, 26.052], [-19.287, 13.782, 24.521], [-19.26, 13.791, 27.741], [-20.893, 14.718, 26.062], [-20.904, 16.577, 24.531], [-20.876, 16.591, 27.75], [-22.509, 17.517, 26.068], [-22.518, 19.375, 24.535], [-22.494, 19.39, 27.758], [-14.423, 9.121, 26.031], [-14.407, 10.99, 24.504], [-14.434, 10.984, 27.733], [-16.04, 11.921, 26.025], [-16.029, 13.791, 24.494], [-16.047, 13.784, 27.727], [-17.657, 14.722, 26.024], [-17.654, 16.592, 24.493], [-17.659, 16.585, 27.726], [-19.275, 17.521, 26.031], [-19.278, 19.39, 24.499], [-19.27, 19.387, 27.728], [-6.171, 9.171, 21.126], [-4.112, 6.112, 21.128], [-2.054, 3.051, 21.132], [0.002, -0.006, 21.136], [-11.163, 10.166, 21.123], [-9.104, 7.115, 21.132], [-7.05, 4.069, 21.136], [-4.996, 1.024, 21.13], [-14.108, 8.14, 21.134], [-12.05, 5.084, 21.124], [-9.992, 2.025, 21.121], [-6.61, 6.616, 20.206], [-4.552, 3.563, 20.206], [-2.494, 0.507, 20.208], [-3.669, 8.652, 20.213], [-11.605, 7.633, 20.206], [-9.546, 4.579, 20.205], [-7.488, 1.525, 20.205], [-8.665, 9.67, 20.207], [-1.612, 5.597, 20.216], [-12.488, 2.542, 20.216], [-13.663, 10.687, 20.212], [-5.141, 7.637, 18.055], [-3.084, 4.582, 18.056], [-1.026, 1.527, 18.056], [-15.135, 9.672, 18.057], [-10.138, 8.653, 18.054], [-8.081, 5.6, 18.054], [-6.023, 2.546, 18.054], [-7.199, 10.691, 18.054], [-13.078, 6.617, 18.056], [-11.021, 3.562, 18.055], [-8.963, 0.508, 18.055], [-7.642, 8.143, 18.063], [-5.584, 5.089, 18.063], [-3.527, 2.034, 18.063], [-4.702, 10.179, 18.064], [-12.639, 9.161, 18.064], [-10.581, 6.106, 18.063], [-8.523, 3.052, 18.063], [-9.699, 11.197, 18.063], [-2.645, 7.124, 18.065], [-13.52, 4.07, 18.065], [-11.463, 1.016, 18.065], [-6.172, 9.163, 15.903], [-4.115, 6.109, 15.903], [-2.057, 3.054, 15.903], [0.0, 0.0, 15.903], [-11.168, 10.181, 15.903], [-9.111, 7.127, 15.903], [-7.054, 4.072, 15.903], [-4.996, 1.018, 15.903], [-14.108, 8.145, 15.903], [-12.05, 5.091, 15.903], [-9.993, 2.036, 15.903], [-6.613, 6.618, 15.044], [-4.556, 3.563, 15.044], [-2.498, 0.509, 15.044], [-3.674, 8.654, 15.044], [-11.609, 7.636, 15.044], [-9.552, 4.582, 15.044], [-7.495, 1.527, 15.044], [-8.67, 9.672, 15.044], [-1.616, 5.6, 15.044], [-12.491, 2.545, 15.044], [-13.667, 10.69, 15.044], [-6.172, 9.163, 13.091], [-4.115, 6.109, 13.091], [-2.057, 3.054, 13.091], [0.0, 0.0, 13.091], [-11.168, 10.181, 13.091], [-9.111, 7.127, 13.091], [-7.054, 4.072, 13.091], [-4.996, 1.018, 13.091], [-14.108, 8.145, 13.091], [-12.05, 5.091, 13.091], [-9.993, 2.036, 13.091], [-6.613, 6.618, 12.233], [-4.556, 3.563, 12.233], [-2.498, 0.509, 12.233], [-3.674, 8.654, 12.233], [-11.609, 7.636, 12.233], [-9.552, 4.582, 12.233], [-7.495, 1.527, 12.233], [-8.67, 9.672, 12.233], [-1.616, 5.6, 12.233], [-12.491, 2.545, 12.233], [-13.667, 10.69, 12.233], [-5.143, 7.636, 10.074], [-3.086, 4.582, 10.074], [-1.029, 1.527, 10.074], [-15.136, 9.672, 10.074], [-10.14, 8.654, 10.074], [-8.082, 5.6, 10.074], [-6.025, 2.545, 10.074], [-7.201, 10.69, 10.074], [-13.079, 6.618, 10.074], [-11.022, 3.563, 10.074], [-8.964, 0.509, 10.074], [-7.642, 8.145, 10.074], [-5.584, 5.091, 10.074], [-3.527, 2.036, 10.074], [-4.702, 10.181, 10.074], [-12.638, 9.163, 10.074], [-10.581, 6.109, 10.074], [-8.523, 3.054, 10.074], [-9.699, 11.199, 10.074], [-2.645, 7.127, 10.074], [-13.52, 4.072, 10.074], [-11.462, 1.018, 10.074], [-6.172, 9.163, 7.92], [-4.115, 6.109, 7.92], [-2.057, 3.054, 7.92], [0.0, 0.0, 7.92], [-11.168, 10.181, 7.92], [-9.111, 7.127, 7.92], [-7.054, 4.072, 7.92], [-4.996, 1.018, 7.92], [-14.108, 8.145, 7.92], [-12.05, 5.091, 7.92], [-9.993, 2.036, 7.92], [-6.613, 6.618, 7.0], [-4.556, 3.563, 7.0], [-2.498, 0.509, 7.0], [-3.674, 8.654, 7.0], [-11.609, 7.636, 7.0], [-9.552, 4.582, 7.0], [-7.495, 1.527, 7.0], [-8.67, 9.672, 7.0], [-1.616, 5.6, 7.0], [-12.491, 2.545, 7.0], [-13.667, 10.69, 7.0]]}, "structure_after_dft": {"cell_A": [[-3.233, 11.199, 0.0], [-12.932, 0.0, 0.0], [0.0, 0.0, 34.773]], "symbols": ["W", "S", "Se", "W", "S", "Se", "W", "S", "Se", "W", "S", "Se", "W", "S", "Se", "W", "S", "Se", "W", "S", "Se", "W", "S", "Se", "W", "S", "Se", "W", "S", "Se", "W", "S", "Se", "W", "S", "Se", "W", "S", "Se", "W", "S", "Se", "W", "S", "Se", "W", "S", "Se", "S", "S", "S", "S", "S", "S", "S", "S", "S", "S", "S", "Zr", "Zr", "Zr", "Zr", "Zr", "Zr", "Zr", "Zr", "Zr", "Zr", "Zr", "Si", "Si", "Si", "Si", "Si", "Si", "Si", "Si", "Si", "Si", "Si", "Si", "Si", "Si", "Si", "Si", "Si", "Si", "Si", "Si", "Si", "Si", "Zr", "Zr", "Zr", "Zr", "Zr", "Zr", "Zr", "Zr", "Zr", "Zr", "Zr", "S", "S", "S", "S", "S", "S", "S", "S", "S", "S", "S", "S", "S", "S", "S", "S", "S", "S", "S", "S", "S", "S", "Zr", "Zr", "Zr", "Zr", "Zr", "Zr", "Zr", "Zr", "Zr", "Zr", "Zr", "Si", "Si", "Si", "Si", "Si", "Si", "Si", "Si", "Si", "Si", "Si", "Si", "Si", "Si", "Si", "Si", "Si", "Si", "Si", "Si", "Si", "Si", "Zr", "Zr", "Zr", "Zr", "Zr", "Zr", "Zr", "Zr", "Zr", "Zr", "Zr", "S", "S", "S", "S", "S", "S", "S", "S", "S", "S", "S"], "positions_A": [[-24.118, 9.131, 26.003], [-24.109, 11.002, 24.48], [-24.129, 10.995, 27.705], [-25.734, 11.93, 25.992], [-25.716, 13.802, 24.474], [-25.749, 13.793, 27.696], [-27.35, 14.728, 25.979], [-27.327, 16.6, 24.461], [-27.367, 16.59, 27.684], [-28.966, 17.525, 25.966], [-28.944, 19.398, 24.444], [-28.984, 19.386, 27.671], [-20.887, 9.121, 26.013], [-20.898, 10.978, 24.476], [-20.876, 10.993, 27.705], [-22.501, 11.924, 26.014], [-22.51, 13.784, 24.478], [-22.498, 13.793, 27.711], [-24.117, 14.727, 26.014], [-24.123, 16.592, 24.48], [-24.12, 16.594, 27.713], [-25.734, 17.53, 26.01], [-25.734, 19.398, 24.481], [-25.742, 19.395, 27.71], [-17.658, 9.122, 25.972], [-17.671, 10.989, 24.438], [-17.642, 10.991, 27.665], [-19.274, 11.921, 25.986], [-19.292, 13.782, 24.453], [-19.254, 13.792, 27.678], [-20.89, 14.719, 26.0], [-20.908, 16.576, 24.466], [-20.87, 16.593, 27.689], [-22.505, 17.519, 26.008], [-22.52, 19.374, 24.473], [-22.488, 19.393, 27.698], [-14.418, 9.124, 25.956], [-14.401, 10.996, 24.43], [-14.433, 10.985, 27.66], [-16.037, 11.922, 25.952], [-16.027, 13.795, 24.421], [-16.044, 13.785, 27.653], [-17.656, 14.722, 25.953], [-17.654, 16.594, 24.419], [-17.655, 16.587, 27.651], [-19.274, 17.522, 25.96], [-19.28, 19.392, 24.425], [-19.264, 19.389, 27.656], [-6.173, 9.183, 21.157], [-4.112, 6.123, 21.154], [-2.053, 3.06, 21.157], [0.0, 0.003, 21.161], [-11.165, 10.158, 21.15], [-9.106, 7.11, 21.16], [-7.052, 4.072, 21.167], [-4.998, 1.033, 21.164], [-14.114, 8.146, 21.158], [-12.058, 5.085, 21.15], [-9.996, 2.02, 21.145], [-6.613, 6.618, 20.228], [-4.556, 3.566, 20.228], [-2.499, 0.514, 20.23], [-3.674, 8.658, 20.233], [-11.61, 7.632, 20.228], [-9.551, 4.579, 20.227], [-7.493, 1.526, 20.228], [-8.669, 9.671, 20.228], [-1.618, 5.601, 20.234], [-12.493, 2.543, 20.233], [-13.668, 10.686, 20.23], [-5.144, 7.638, 18.08], [-3.086, 4.583, 18.079], [-1.029, 1.528, 18.079], [-15.137, 9.672, 18.079], [-10.139, 8.652, 18.079], [-8.082, 5.599, 18.079], [-6.025, 2.546, 18.08], [-7.201, 10.692, 18.08], [-13.08, 6.617, 18.079], [-11.022, 3.562, 18.079], [-8.964, 0.507, 18.079], [-7.641, 8.145, 18.087], [-5.584, 5.091, 18.087], [-3.527, 2.038, 18.087], [-4.702, 10.183, 18.087], [-12.639, 9.162, 18.086], [-10.581, 6.107, 18.086], [-8.523, 3.053, 18.087], [-9.699, 11.199, 18.087], [-2.645, 7.128, 18.087], [-13.52, 4.072, 18.087], [-11.463, 1.017, 18.086], [-6.172, 9.163, 15.911], [-4.115, 6.109, 15.911], [-2.057, 3.054, 15.911], [0.0, 0.0, 15.911], [-11.168, 10.181, 15.911], [-9.111, 7.127, 15.911], [-7.054, 4.072, 15.911], [-4.996, 1.018, 15.911], [-14.108, 8.145, 15.911], [-12.05, 5.091, 15.911], [-9.993, 2.036, 15.911], [-6.613, 6.618, 15.069], [-4.556, 3.563, 15.069], [-2.498, 0.509, 15.069], [-3.674, 8.654, 15.069], [-11.609, 7.636, 15.069], [-9.552, 4.582, 15.069], [-7.495, 1.527, 15.069], [-8.67, 9.672, 15.069], [-1.616, 5.6, 15.069], [-12.491, 2.545, 15.069], [-13.667, 10.69, 15.069], [-6.172, 9.163, 13.116], [-4.115, 6.109, 13.116], [-2.057, 3.054, 13.116], [0.0, 0.0, 13.116], [-11.168, 10.181, 13.116], [-9.111, 7.127, 13.116], [-7.054, 4.072, 13.116], [-4.996, 1.018, 13.116], [-14.108, 8.145, 13.116], [-12.05, 5.091, 13.116], [-9.993, 2.036, 13.116], [-6.613, 6.618, 12.273], [-4.556, 3.563, 12.273], [-2.498, 0.509, 12.273], [-3.674, 8.654, 12.273], [-11.609, 7.636, 12.273], [-9.552, 4.582, 12.273], [-7.495, 1.527, 12.273], [-8.67, 9.672, 12.273], [-1.616, 5.6, 12.273], [-12.491, 2.545, 12.273], [-13.667, 10.69, 12.273], [-5.143, 7.636, 10.101], [-3.086, 4.582, 10.101], [-1.029, 1.527, 10.101], [-15.136, 9.672, 10.101], [-10.14, 8.654, 10.101], [-8.082, 5.6, 10.101], [-6.025, 2.545, 10.101], [-7.201, 10.69, 10.101], [-13.079, 6.618, 10.101], [-11.022, 3.563, 10.101], [-8.964, 0.509, 10.101], [-7.642, 8.145, 10.101], [-5.584, 5.091, 10.101], [-3.527, 2.036, 10.101], [-4.702, 10.181, 10.101], [-12.638, 9.163, 10.101], [-10.581, 6.109, 10.101], [-8.523, 3.054, 10.101], [-9.699, 11.199, 10.101], [-2.645, 7.127, 10.101], [-13.52, 4.072, 10.101], [-11.462, 1.018, 10.101], [-6.172, 9.163, 7.954], [-4.115, 6.109, 7.954], [-2.057, 3.054, 7.954], [0.0, 0.0, 7.954], [-11.168, 10.181, 7.954], [-9.111, 7.127, 7.954], [-7.054, 4.072, 7.954], [-4.996, 1.018, 7.954], [-14.108, 8.145, 7.954], [-12.05, 5.091, 7.954], [-9.993, 2.036, 7.954], [-6.613, 6.618, 7.016], [-4.556, 3.563, 7.016], [-2.498, 0.509, 7.016], [-3.674, 8.654, 7.016], [-11.609, 7.636, 7.016], [-9.552, 4.582, 7.016], [-7.495, 1.527, 7.016], [-8.67, 9.672, 7.016], [-1.616, 5.6, 7.016], [-12.491, 2.545, 7.016], [-13.667, 10.69, 7.016]]}}], "notes_on_the_results": {"notes": ["the sheet is polar, so its ionisation energy and affinity are those of the side that faces the contact; on the free sheet's far side the vacuum level differs from that side's by −0.71 eV, in r²SCAN"]}, "run_times": ["starting structure from the learned potential PET-MAD (180 atoms): 94 s on 16 vCPUs (AMD EPYC).", "r²SCAN+rVV10 relaxation in our DFT code (180 atoms): 1,541 s on 60 vCPUs (AMD EPYC).", "r²SCAN+rVV10 single point in our DFT code (180 atoms): 279 s on 60 vCPUs (AMD EPYC).", "r²SCAN+rVV10 single points on the whole and its two parts in our DFT code (180 atoms): 411 s on 60 vCPUs (AMD EPYC)."]}